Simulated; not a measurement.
{"formula": "Er4Sb3", "space_group": "I-43d", "property": "orbital make-up of the electronic states", "method": {"name": "r²SCAN+rVV10, with Löwdin's projections of the states", "program": "our DFT code", "known_error": "In our tests on 61 crystals, our DFT code and VASP agreed within 0.05 eV on a centre and 1 point on a share nine times in ten, but another choice of orbitals often changes a share by 10 to 60% of itself, and typically moves a centre by 0.1 eV, or by 0.3 for an early metal's d and 0.7 for a metal's p."}, "notes": ["Our DFT code projects the states on free atoms' orbitals, made orthogonal by Löwdin's method, and our own script averages over energy, so counts and shares are approximate.", "A shell's centre is the mean energy of the middle 80% of its filled states, over all its element's atoms, and its marks are the means around their 10% and 90% points. Its count includes its share of the bonds, so a formally empty shell has one too.", "Energies are from the Fermi level, and states are counted down to −17 eV. A shell may have gaps between its marks, so its centre is a mean and needn't be a level. Weight in a distant band can pull a mark far out, and the centre too.", "Densities of states are of both spins, and are converged to about 5%, except beside narrow peaks and in dips. Those at the Fermi level are averaged over about 0.1 eV, so beside a steep edge they take in its tail.", "The rest of the states lies in shells that aren't named, such as most elements' outer s, or in no orbital, as between the atoms. Most metals' empty p shells aren't projected on, so their neighbours' counts and shares take in part of that weight.", "The d shell of Er is wide enough to take in part of the neighbours' states, so its weight in the filled states and at the Fermi level can be too high.", "These states are calculated without spin–orbit coupling, which would split Sb 5p.", "The remaining notes are on the crystal's structure and ground state.", "Er is calculated as trivalent, with its 4f electrons held in the core, so their moment and levels are left out. Its PAW file is pslibrary's, regenerated with an added f projector that was set by agreement with VASP.", "The ground state's values with spin–orbit coupling are our DFT code's without it, plus the changes that VASP finds in r²SCAN, since our DFT code can't add it with our PAW files that hold 4f electrons in the core."], "structure": {"cell": {"a": 9.031}, "sites": [["Er", "16c", 0.0727, 0.0727, 0.0727], ["Sb", "12a", 0.375, 0, 0.25]], "relaxed_in": "r²SCAN+rVV10", "starting_structure": "a calculated one from the Materials Project"}, "values": {"filled_shells": {"Er 5d": {"electrons_per_atom": 2.2, "centre_eV": -2.53, "lower_mark_eV": null, "upper_mark_eV": -0.2}, "Sb 5s": {"electrons_per_atom": 1.5, "centre_eV": -10.02, "lower_mark_eV": -10.7, "upper_mark_eV": -8.7}, "Sb 5p": {"electrons_per_atom": 3.7, "centre_eV": -3.24, "lower_mark_eV": -4.9, "upper_mark_eV": -2.0}}, "states_at_the_fermi_level_per_eV_per_atom": 0.88, "mean_states_per_eV_per_atom_in_ranges_from_the_fermi_level": {"−1.5 to 0 eV": 0.3, "−0.3 to 0 eV": 1.0, "0 to 0.3 eV": 0.87, "0 to 1.5 eV": 0.69}, "shares_at_the_fermi_level_percent": {"Er 5d": 84, "Sb 5p": 7, "the rest": 9}, "states_at_the_fermi_level_per_eV_per_atom_of_its_element": {"Er 5d": 1.29, "Sb 5s": 0.009, "Sb 5p": 0.14}}, "ground_state": {"method": "r²SCAN+rVV10", "program": "our DFT code", "energy_above_hull_meV_per_atom": 44, "magnetic_order_without_4f_moments": "none"}, "notes_on_the_results": {"notes": ["Part of Er 5d lies far down, among the s bands, which pull its lower mark down to −7.7 eV, so that isn't given as a value.", "Within 1.5 eV of the Fermi level the density of states, per eV and atom and averaged over about 0.1 eV, is highest (1.16) at −0.25 eV. It stays above half of that from −0.42 to +0.42 eV. Unaveraged, it is under 0.002, as in a gap or a very light band, from about −0.88 to −0.53 eV."]}, "run_times": {"this_property": ["Our DFT code, r²SCAN+rVV10 single point with density of states (14 atoms, 6×6×6 k-mesh, 11×11×11 k-mesh for the density of states): 49 s on 16 vCPUs (AMD EPYC)."]}}